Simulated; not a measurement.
{"reaction": "SiH3F → SiH3 + F", "what": "Loss of F from fluorosilane as a radical, in the gas", "about": "Each species is calculated as one uncharged molecule in vacuum, in its lowest form found, whatever its form in a real solid, liquid or vapour. Molecules are chosen to fill series, and some have never been made.", "series": ["Loss of F from MH3F as a radical, in the gas", "Loss of X from SiH3X as a radical, in the gas", "Loss of F from SiFZ3 as a radical, in the gas", "Loss of F from SiFₙH₄₋ₙ as a radical, in the gas"], "method": {"program": "The DFT code, in Gaussian basis sets, with all electrons and scalar relativity (X2C).", "structures": "Shapes, conformers and spins were searched with the learned potential OrbMol-v2. The lowest few of each spin were then relaxed in PBE0-D3(BJ), which also gave the harmonic vibrations. That used x2c-TZVPPall on C and H, and the energies' basis on other atoms.", "energies": "Single points on those structures, each with a search for lower electronic states, in x2c-TZVPPall (quadruple zeta from K on) with added diffuse functions, and with no counterpoise correction. Open shells are unrestricted, and so is a singlet where that lowers it. Each species has the spin that is lowest in ωB97M-V, which is the main method. ωB97M(2) is a double hybrid.", "CCSD(T)": "On restricted Hartree–Fock orbitals, in x2c-TZVPPall, plus MP2's change on going to x2c-QZVPPall with added diffuse functions. Hf to Hg instead have cc-pwCVTZ-PP and cc-pwCVQZ-PP, with core potentials. The valence is correlated, with any shells just under it, and the rest is frozen. It isn't extrapolated to a complete basis.", "thermal_terms": "An ideal gas at 1 bar, of rigid rotors with PBE0-D3(BJ)'s unscaled harmonic vibrations. The entropy of modes under about 100 cm⁻¹ is damped by Grimme's formula. Only one conformer counts, so entropies and free energies of floppy molecules are rough. All the methods share these terms, and the spin–orbit shift.", "charges_and_bond_orders": "Intrinsic charges and spin populations come from the DFT code's own form of intrinsic atomic orbitals, and bond orders are Wiberg–Mayer indices in similar orbitals.", "spin_orbit_coupling": "Only degenerate radicals' first-order lowering is counted, from their PBE0 orbitals, or for a free atom from the DFT code's built-in PBE atom."}, "check_against_measurements": "On 36 measured main-group bond enthalpies (nearly all to H, halogens or alkyls, and none of them to Ga or In), ωB97M-V is off by a mean of 10 kJ/mol (3.1%), and passes the marks that were set beforehand. Its changes between like molecules are 18% off, and 40 of the 40 clear ones have the right sign. The other methods' mean errors are PBE0-D3(BJ) 4.7% on 39, r²SCAN-D4 5.4% on 39, ωB97M(2) 3.3%, CCSD(T) 3.3% on 38. Cases that the two ωB97M functionals were probably fitted to don't count for those.", "check_of_the_search": "Of 139 random reactions that were searched again, with 2.5 times the effort and other random starts, 0 of 263 species and 2 of 32 saddles came out over 4 kJ/mol lower. The largest fall in a barrier was 41 kJ/mol (13%). The reaction enthalpies moved by a mean of 0.1 kJ/mol (0.04%). That leaves out 1 whose repeat hadn't ended.", "products_less_reactants": {"enthalpy_at_298_K_kJ_per_mol": {"ωB97M-V": 627.4, "PBE0-D3(BJ)": 600.8, "r²SCAN-D4": 608.0, "ωB97M(2)": 624.8, "CCSD(T)": 626.1}, "agreement": "The 5 values agree on its sign. They span 27 kJ/mol, or 4% of ωB97M-V's.", "its_parts_kJ_per_mol": {"ωB97M-V electronic energy": 639.1, "spin–orbit shift": -1.7, "PBE0-D3(BJ) zero-point energy": -16.0, "heating to 298 K": 6.0}, "PBE0-D3(BJ)_entropy_at_298_K_J_per_mol_K": 137, "ωB97M-V_Gibbs_energy_at_1_bar_kJ_per_mol": {"298 K": 587, "500 K": 558, "700 K": 529}, "D3(BJ)_dispersion's_part_of_PBE0's_value_kJ_per_mol": 1.1}, "the_broken_bond_in_PBE0-D3(BJ)": {"ligand": "F", "distances_Å": {"Si–F": 1.601}, "bond_order": 0.66, "relaxed_force_constant_N_per_m": 518, "ligand's_intrinsic_charge_e": -0.57, "ligand's_Bader_charge_e": -0.86, "electronic_energy_to_part_the_unrelaxed_fragments_kJ_per_mol": 612, "their_relaxation_afterwards_kJ_per_mol": {"the rest": 0, "the ligand": 0}}, "ceilings_on_the_rate": {"method": "A rough ceiling, as no path was searched: the equilibrium constant, times the rate at which the two products would rejoin if every collision of hard spheres 5 Å across did so, and at most kT/h. A barrier to rejoining, a change of spin or the need to line up makes the real rate lower, perhaps by powers of ten. It's the forward rate alone, in the high-pressure limit, so a small molecule at a reactor's pressure can be far slower, and a surface far faster. The rates aren't checked against measurements, and an error of 10 kJ/mol changes one 8-fold at 300 °C. The methods share their entropies, whose error can be tenfold too, and isn't in the spread.", "200 °C": {"log10_of_the_rate_per_s": {"ωB97M-V": -52.0, "PBE0-D3(BJ)": -49.1, "r²SCAN-D4": -49.8, "ωB97M(2)": -51.7, "CCSD(T)": -51.8}, "spread_across_methods_in_powers_of_ten": 2.9, "in_ωB97M-V": {"set_by": "the products' parting", "ΔH_kJ_per_mol": 629, "log10_of_the_prefactor_of_exp(−ΔH/RT)_per_s": 17.5}}, "300 °C": {"log10_of_the_rate_per_s": {"ωB97M-V": -39.9, "PBE0-D3(BJ)": -37.5, "r²SCAN-D4": -38.1, "ωB97M(2)": -39.7, "CCSD(T)": -39.8}, "spread_across_methods_in_powers_of_ten": 2.4, "in_ωB97M-V": {"set_by": "the products' parting", "ΔH_kJ_per_mol": 630, "log10_of_the_prefactor_of_exp(−ΔH/RT)_per_s": 17.5}}, "400 °C": {"log10_of_the_rate_per_s": {"ωB97M-V": -31.4, "PBE0-D3(BJ)": -29.3, "r²SCAN-D4": -29.9, "ωB97M(2)": -31.2, "CCSD(T)": -31.3}, "spread_across_methods_in_powers_of_ten": 2.1, "in_ωB97M-V": {"set_by": "the products' parting", "ΔH_kJ_per_mol": 630, "log10_of_the_prefactor_of_exp(−ΔH/RT)_per_s": 17.5}}}, "species": [{"species": "SiH3F", "name": "fluorosilane", "formula": "H3FSi", "spin": "singlet", "starts_relaxed": {"by the learned potential": 16, "by DFT, until clearly higher": 3}, "in_PBE0-D3(BJ)": {"bonds_to_the_centre": [{"ligand": "H", "count": 3, "distances_Å": {"Si–H": 1.481}, "bond_order": 0.93, "relaxed_force_constant_N_per_m": 290, "ligand's_intrinsic_charge_e": -0.15}, {"ligand": "F", "count": 1, "distances_Å": {"Si–F": 1.601}, "bond_order": 0.66, "relaxed_force_constant_N_per_m": 518, "ligand's_intrinsic_charge_e": -0.57}], "angles_degrees": {"F–Si–H": [108], "H–Si–H": [111]}, "centre's_charge_e": {"intrinsic": 1.01, "Bader": 2.88}, "dipole_moment_D": 1.3, "highest_filled_level_eV": -9.79, "orbital_gap_eV": 9.32, "zero_point_energy_kJ_per_mol": 71.4, "entropy_at_298_K_J_per_mol_K": 239, "strongest_harmonic_infrared_bands_[cm⁻¹,km/mol]": [[717, 103], [871, 65], [954, 155], [979, 183], [2250, 287]], "atoms_Å": "Si 0.000 0.000 0.000; H 0.004 1.118 -0.970; H -0.949 0.270 1.104; H 1.362 -0.237 0.529; F -0.480 -1.324 -0.762"}}, {"species": "SiH3", "name": "silyl radical", "formula": "H3Si", "spin": "doublet", "⟨S²⟩_in_ωB97M-V": 0.751, "starts_relaxed": {"by the learned potential": 16, "by DFT, until clearly higher": 3}, "in_PBE0-D3(BJ)": {"bonds_to_the_centre": [{"ligand": "H", "count": 3, "distances_Å": {"Si–H": 1.485}, "bond_order": 0.98, "relaxed_force_constant_N_per_m": 282, "ligand's_intrinsic_charge_e": -0.1}], "angles_degrees": {"H–Si–H": [111]}, "centre's_charge_e": {"intrinsic": 0.3, "Bader": 2.0}, "centre's_intrinsic_spin_population": 1.01, "dipole_moment_D": 0.01, "highest_filled_level_eV": -6.4, "orbital_gap_eV": 3.84, "zero_point_energy_kJ_per_mol": 55.4, "entropy_at_298_K_J_per_mol_K": 217, "strongest_harmonic_infrared_bands_[cm⁻¹,km/mol]": [[746, 54], [925, 114], [2195, 7], [2235, 209]], "atoms_Å": "Si 0.000 0.000 0.000; H 1.078 -0.775 -0.666; H 0.330 1.447 0.047; H -0.283 -0.531 1.358"}}, {"species": "F", "name": "fluorine atom", "formula": "F", "smiles": "[F]", "spin": "doublet", "⟨S²⟩_in_ωB97M-V": 0.752}], "run_times": ["search over shapes, conformers and spins, with the learned potential OrbMol-v2, 2 runs (4 to 5 atoms): 11 to 14 s each on 4 vCPUs (AMD EPYC, Intel Xeon).", "PBE0-D3(BJ) relaxations and vibrations, in the DFT code, 3 runs (1 to 5 atoms): 4 to 22 s each on 4 vCPUs (AMD EPYC).", "single points in four functionals, with PBE0's charges and bond orders, in the DFT code, 3 runs (1 to 5 atoms): 3 to 12 s each on 4 vCPUs (AMD EPYC).", "CCSD(T) in a triple-zeta basis, and MP2 in a quadruple-zeta one, in the DFT code, 3 runs (1 to 5 atoms): 4 s each on 4 vCPUs (AMD EPYC).", "PBE0-D3(BJ) single points of the two unrelaxed fragments, in the DFT code (4 atoms): 5 s on 4 vCPUs (AMD EPYC)."]}